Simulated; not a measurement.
{"step": "CHCCH2O* → CHCCHO* + H*", "face": "Co(0001)", "about": "Part of a network of reactions for the thermal atomic layer deposition of Co on itself. The slab was cut from the crystal at rev-vdW-DF2's lattice (a = 2.478, c = 4.003 Å), and is 6.0 Å thick, with its lowest 50% of atoms held. It's a magnet in rev-vdW-DF2, with up to 1.7 μB on an atom, and the learned potentials that proposed its structures take no spin. In rev-vdW-DF2's tests of this slab with Cl, CO and an adatom, a finer k-mesh than the energies' moved an energy of adsorption by up to 0.02 eV (1.2%), a wider cell (where the site was the same) by 0.01 eV (0.7%), and more held layers by 0.02 eV (0.9%), where the percentages are of those energies' mean size. r²SCAN+rVV10 makes the clean slab a stronger magnet than rev-vdW-DF2 does (1.80 μB an atom against 1.67), and can stand apart on it: counted from CH₄ and H₂, it puts a C atom 0.67 eV higher, against at most 0.13 on the pure metals without spin.", "method": "Plane-wave PAW DFT in our DFT code. rev-vdW-DF2 made the structures and vibrations, from starts that learned potentials proposed, and r²SCAN+rVV10, optB88-vdW and RPBE are single points on those structures. optB88-vdW is close kin to rev-vdW-DF2, so their agreement shows little, and RPBE has no dispersion, so it binds large fragments too weakly. A star marks what is adsorbed. Each fragment is alone in its cell on a clean face, where a film that grows is crowded and rough. Energies are electronic, with no zero-point energy unless they say so. The slab is Co64, with its lowest 32 atoms held, in a cell of 0.85 nm² by 22.5 Å, with a dipole correction. Its k-mesh is 2×2 shifted for structures and 3×3 shifted for energies, which are extrapolated from a Gaussian smearing of 0.2 eV. Each energy had a search for lower electronic states. rev-vdW-DF2's also tested for a magnet, and the other methods have spin only where it found one. Wavenumbers are with the slab held still, so by the reduced mass the stretch of a bond to one of its atoms is too low, by up to about half where that atom is much the lighter. Reactants and products are each at their lowest found, and apart, from runs that aren't among those timed here. Atoms count as bonded within 1.22 times the sum of their covalent radii plus 0.1 Å, and hollows of different stacking aren't told apart.", "search": "The learned potential PET-MAD began 18 scans and 40 guesses with the bonds half made, and refined the lowest, which it also tried at 24 other places. Another learned potential climbed from 32 copies of the lowest tops. DFT tried 4 of the lowest paths, and a lower one may exist. Moves between sites and conformers are taken to be faster than the step. One calculator jumped between all these structures, which is the likely cause of any warning on its trajectory's energy.", "known_errors": ["Against 15 barriers of small molecules on Ru, Rh, Ir and NiAl, derived from measurements (three are those of functionals that match molecular beams, one of them RPBE), the mean absolute error was 0.41 eV (46% of the mean size) in rev-vdW-DF2, 0.50 (55%) in r²SCAN+rVV10, 0.35 (39%) in optB88-vdW and 0.16 (18%) in RPBE. On average rev-vdW-DF2 put the 7 from the gas 0.56 eV (77%) too low, the 5 splittings on the surface 0.29 eV (31%) too low and the 3 recombinations 0.28 eV (22%) too high. In rev-vdW-DF2, 29 differences between them of over 0.2 eV (0.87 on average) were 58% off, and 86% had the right sign. So rev-vdW-DF2 missed our pass mark (0.2 eV and 25%, with differences under 50% off and 85% right in sign). RPBE met it. Trends between faces are barely tested. No measured case had a halogen, a precursor or a large ligand, or was on Mo or a silicide.", "A random 162 steps were searched again on PET-MAD alone, about three times as hard and from another seed. In rev-vdW-DF2 its top was over 0.1 eV lower (about 14% of a typical barrier) in 24, and that much higher in 11. Only 10 of the lower ones were converged saddles that lead to the products, and those were at most 0.5 eV lower.", "As a test of the program alone, VASP made r²SCAN+rVV10 single points on the same structures for 1099 steps of smaller fragments without spin. Its barriers differed from our DFT code's by a mean 0.004 eV (0.6% of their mean size), and by at most 0.03."], "outcome": "The top is a saddle that was converged on DFT's forces, with a negative curvature along its mode. DFT relaxations from its two sides gave the structures before and after it. Those could stop at 0.05 eV/Å, so either may be a shelf and no true minimum.", "top_above_the_reactants_eV": {"rev-vdW-DF2": 0.59, "r²SCAN+rVV10": 0.99, "optB88-vdW": 0.67, "RPBE": 0.62, "range": "0.40 eV, 56% of their mean size (0.40 eV without RPBE)"}, "reaction_energy_eV": {"rev-vdW-DF2": -0.15, "r²SCAN+rVV10": 0.06, "optB88-vdW": -0.08, "RPBE": -0.04, "range": "0.21 eV, of values near zero (0.21 eV without RPBE)", "signs": "differ"}, "rates": {"about": "By transition-state theory, at kT/h over the highest in free energy of the top and the two sides, with no tunnelling, diffusion or count of equivalent paths. Where two fragments meet, a constant is per site, and is to be multiplied by both coverages. The adsorbate's atoms vibrate harmonically on a rigid slab, with imaginary modes and those under 50 cm⁻¹ raised to that, which understates the entropy of what is loosely bound.", "°C": [200, 300, 400], "forward": {"rev-vdW-DF2_zero_point_change_to_the_top_eV": -0.15, "rev-vdW-DF2_prefactor_over_the_top_at_300_°C_per_s": "8.8e+12", "log10_rate_constant_per_s": {"rev-vdW-DF2": [8.2, 9.1, 9.7], "r²SCAN+rVV10": [3.9, 5.5, 6.7], "optB88-vdW": [7.4, 8.4, 9.1], "RPBE": [7.9, 8.8, 9.5], "range": [4.3, 3.6, 3.0], "range_without_RPBE": [4.3, 3.6, 3.0]}}, "backward": {"rev-vdW-DF2_zero_point_change_to_the_top_eV": -0.01, "rev-vdW-DF2_prefactor_over_the_top_at_300_°C_per_s": "7.0e+12", "log10_rate_constant_per_s": {"rev-vdW-DF2": [5.1, 6.5, 7.4], "r²SCAN+rVV10": [2.9, 4.7, 5.9], "optB88-vdW": [5.0, 6.4, 7.4], "RPBE": [5.9, 7.2, 8.0], "range": [3.0, 2.5, 2.1], "range_without_RPBE": [2.2, 1.8, 1.5]}}}, "in_rev-vdW-DF2": {"apart": {"CHCCH2O*": "C to 3 Co (×2); O to 3 Co", "CHCCHO*": "C to 3 Co (×2); C to 1 Co; O to 2 Co", "H*": "H to 3 Co"}, "along_the_path": {"before": {"eV_against_the_top_on_the_structures_mesh": -0.59, "parting_C4–H6_Å": 1.1, "bonded": "C to 3 Co (×2); O to 3 Co"}, "top": {"eV_against_the_top_on_the_structures_mesh": 0.0, "parting_C4–H6_Å": 1.41, "bonded": "C to 3 Co (×2); C to 1 Co; H to 1 Co; O to 1 Co"}, "after": {"eV_against_the_top_on_the_structures_mesh": -0.52, "parting_C4–H6_Å": 2.46, "bonded": "C to 3 Co (×2); H to 3 Co; O to 1 Co"}}, "at_the_top": {"bonds_to_the_slab_Å": {"C1–Co(s)": [2.0, 2.05, 2.06], "C3–Co(s)": [1.95, 1.97, 2.06], "C4–Co(s)": [2.13], "H6–Co(s)": [1.62], "O7–Co(s)": [1.92]}, "own_bonds_Å": {"C1–H2": 1.1, "C1–C3": 1.39, "C3–C4": 1.48, "C4–H5": 1.1, "C4–O7": 1.35}, "bader_charge_e": -1.17, "bader_charges_e": {"C1": -0.39, "H2": 0.09, "C3": -0.42, "C4": 0.59, "H5": 0.07, "H6": -0.08, "O7": -1.03}, "work_function_eV": {"clean": 5.21, "with_it": 4.78}, "d_band_centre_of_the_bonded_atoms_when_clean_eV": -1.39, "moment_of_the_cell_μB": {"clean": 106.89, "with_it": 105.04}, "largest_move_of_a_slab_atom_Å": 0.18, "wavenumbers_cm-1": "731i 133 194 280 281 336 419 483 529 571 743 815 862 953 1072 1103 1233 1344 1620 2931 2994", "structure_Å": "C1 0.00 0.00 1.46; H2 0.47 0.22 2.43; C3 -1.14 -0.78 1.33; C4 -1.99 -1.76 2.07; H5 -2.39 -1.43 3.04; H6 -3.25 -1.68 1.45; O7 -1.58 -3.04 2.00; Co(s) 1.21 0.77 0.07; Co(s) 0.10 -1.43 -0.02; Co(s) -1.26 0.85 0.08; Co(s) -2.52 -1.33 0.04; Co(s) -1.23 -3.55 0.18"}}, "run_times": ["a search for a fragment's poses with the learned potential PET-MAD (71 atoms): 877 s on 16 vCPUs (Intel Xeon).", "a search for a step's saddles with the learned potential PET-MAD (71 atoms): 720 s on 16 vCPUs (Intel Xeon).", "rev-vdW-DF2 search for a saddle and its ends in our DFT code, with the learned potential PET-MAD choosing the steps, 2 runs (71 atoms): 1,503 to 9,828 s each on 16 vCPUs (Intel Xeon).", "rev-vdW-DF2 relaxation of a slab in our DFT code (64 atoms): 82 s on 16 vCPUs (Intel Xeon).", "rev-vdW-DF2 single point on a slab in our DFT code, with a search for lower electronic states, 3 runs (64 to 71 atoms): 138 to 294 s each on 16 vCPUs (AMD EPYC, Intel Xeon).", "r²SCAN+rVV10 single point on a slab in our DFT code, with a search for lower electronic states, 2 runs (64 to 71 atoms): 241 to 398 s each on 16 vCPUs (AMD EPYC).", "optB88-vdW single point on a slab in our DFT code, with a search for lower electronic states, 2 runs (64 to 71 atoms): 269 to 277 s each on 16 vCPUs (Intel Xeon).", "RPBE single point on a slab in our DFT code, with a search for lower electronic states, 2 runs (64 to 71 atoms): 124 to 214 s each on 16 vCPUs (AMD EPYC).", "searches for saddles and their ends with a learned potential, and not DFT (71 atoms): 38 s on one shared H100.", "rev-vdW-DF2 force constants of an adsorbate by finite differences in our DFT code, 2 runs (71 atoms): 274 to 485 s each on 16 vCPUs (AMD EPYC)."]}